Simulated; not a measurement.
{"formula": "Na2CeCdO4", "space_group": "P2/m", "property": "phonon spectrum", "method": {"name": "harmonic phonons by finite displacements in r²SCAN", "program": "The DFT code for the forces and phonopy 4.13 for the interpolation, with our own scripts for the force constants and sums", "known_error": "In our tests of r²SCAN on insulators without moments, the highest optical frequency at Γ, without any longitudinal shift, was typically 1.3% from the measured one (91 crystals) and the entropy at 298 K 1.2% (62), with nine in ten within about 6 and 4%, but one soft polar mode was 30% too low."}, "notes": ["The force constants are from frozen waves at 10 distinct wavevectors, on a superlattice that is at least 13 Å across.", "The LO–TO splitting is from Born charges and ε∞ found by perturbation theory with r²SCAN.", "The optical frequencies at Γ are without the shift of the longitudinal modes.", "The sums over the modes are given whether or not the crystal survives to each temperature, and leave out anharmonicity and thermal expansion.", "An instability between the calculated wavevectors could be missed, as could a weak one to a uniform strain.", "The Debye temperature is that of a Debye spectrum with the same mean frequency, and can lie far from the usual one, which rests on the sound waves.", "The dispersion's lines are in the reciprocal axes of the conventional cell, and run from Γ up to the wave that doubles the primitive cell. A point with * is interpolated, which is least sure for the lowest branches, and can make a real mode imaginary. At ζ = 0 the longitudinal modes have their shift for that direction.", "Wavevectors q are in the reciprocal axes of the conventional cell.", "The remaining notes are on the crystal's structure and ground state.", "The gap of an oxide of Zn, Cd, In or tetravalent Sn in r²SCAN is often half the real one."], "structure": {"cell": {"a": 5.736, "b": 3.483, "c": 5.85, "beta": 109.12}, "sites": [["Na", "1a", 0, 0, 0], ["Na", "1e", 0.5, 0.5, 0], ["Ce", "1f", 0, 0.5, 0.5], ["Cd", "1g", 0.5, 0, 0.5], ["O", "2m", 0.2229, 0, 0.7239], ["O", "2n", 0.2487, 0.5, 0.2797]], "relaxed_in": "r²SCAN", "starting_structure": "a calculated one from the Alexandria database"}, "values": {"has_imaginary_modes": false, "highest_frequency_cm-1": 550, "optical_frequencies_at_gamma_cm-1": [82, 104, 115, 126, 157, 159, 198, 213, 229, 239, 241, 245, 275, 276, 303, 323, 330, 373, 411, 424, 518], "highest_longitudinal_frequency_at_gamma_cm-1": 550, "frequencies_at_zone_boundary_cm-1": {"q = (0, 0, 1/2)": [51, 56, 89, 105, 110, 110, 113, 151, 174, 199, 206, 236, 247, 248, 261, 270, 276, 296, 344, 360, 367, 439, 497, 522], "q = (1/2, 0, 0)": [68, 68, 68, 81, 118, 131, 140, 153, 167, 168, 206, 221, 255, 262, 267, 287, 290, 290, 338, 363, 392, 423, 521, 521], "q = (1/2, 0, 1/2)": [72, 84, 85, 90, 112, 128, 133, 148, 158, 177, 209, 220, 233, 263, 270, 284, 286, 298, 350, 352, 410, 453, 480, 532], "q = (1/2, 1/2, 1/2)": [79, 80, 87, 120, 136, 137, 150, 189, 206, 206, 216, 222, 227, 260, 276, 299, 324, 326, 334, 358, 391, 397, 432, 549], "q = (0, 1/2, 1/2)": [81, 85, 126, 132, 134, 163, 166, 167, 197, 199, 200, 243, 264, 276, 290, 294, 311, 342, 344, 354, 400, 406, 408, 534], "q = (0, 1/2, 0)": [85, 91, 131, 133, 141, 155, 162, 172, 189, 206, 212, 227, 242, 298, 300, 306, 323, 338, 369, 369, 370, 384, 423, 533], "q = (1/2, 1/2, 0)": [87, 93, 121, 122, 134, 140, 166, 184, 191, 202, 221, 231, 234, 270, 279, 305, 330, 342, 356, 364, 374, 393, 424, 539]}, "dispersion_cm-1": {"(ζ, 0, 0)": {"ζ = 0": [0, 0, 0, 82, 104, 115, 126, 157, 160, 199, 222, 229, 239, 245, 274, 275, 296, 303, 330, 366, 395, 424, 518, 524], "ζ = 1/8*": [18, 20, 39, 83, 102, 115, 130, 156, 159, 197, 220, 227, 242, 246, 273, 278, 296, 302, 330, 367, 394, 424, 518, 524], "ζ = 1/4*": [36, 39, 76, 84, 97, 116, 139, 155, 157, 192, 214, 223, 249, 250, 271, 284, 295, 297, 331, 369, 391, 423, 518, 524], "ζ = 3/8*": [53, 57, 79, 89, 110, 117, 150, 153, 154, 182, 208, 221, 253, 258, 269, 286, 292, 292, 335, 367, 391, 423, 519, 523], "ζ = 1/2": [68, 68, 68, 81, 118, 131, 140, 153, 167, 168, 206, 221, 255, 262, 267, 287, 290, 290, 338, 363, 392, 423, 521, 521]}, "(0, ζ, 0)": {"ζ = 0": [0, 0, 0, 82, 104, 116, 126, 157, 159, 198, 213, 229, 239, 241, 275, 276, 297, 323, 330, 373, 411, 424, 518, 526], "ζ = 1/8*": [28, 38, 66, 83, 121, 124, 128, 157, 165, 195, 211, 226, 244, 254, 272, 280, 305, 327, 335, 369, 407, 419, 498, 536], "ζ = 1/4*": [54, 75, 87, 110, 134, 140, 155, 159, 186, 188, 208, 220, 260, 261, 277, 290, 327, 332, 343, 364, 394, 404, 471, 539], "ζ = 3/8*": [75, 89, 109, 133, 142, 152, 156, 179, 183, 207, 213, 213, 248, 284, 292, 302, 328, 342, 360, 366, 378, 384, 442, 536], "ζ = 1/2": [85, 91, 131, 133, 141, 155, 162, 172, 189, 206, 212, 227, 242, 298, 300, 306, 323, 338, 369, 369, 370, 384, 423, 533]}, "(0, 0, ζ)": {"ζ = 0": [0, 0, 0, 82, 104, 115, 126, 157, 159, 205, 221, 229, 239, 245, 262, 275, 286, 303, 330, 336, 405, 424, 503, 518], "ζ = 1/8*": [18, 20, 36, 85, 104, 114, 125, 156, 161, 204, 218, 230, 242, 244, 262, 276, 282, 302, 334, 336, 400, 428, 502, 518], "ζ = 1/4*": [34, 38, 66, 93, 105, 111, 120, 154, 165, 202, 213, 233, 244, 247, 262, 276, 277, 300, 338, 342, 390, 433, 500, 520], "ζ = 3/8*": [47, 51, 84, 104, 106, 110, 116, 152, 171, 200, 208, 235, 246, 249, 261, 271, 277, 298, 342, 351, 377, 437, 498, 522], "ζ = 1/2": [51, 56, 89, 105, 110, 110, 113, 151, 174, 199, 206, 236, 247, 248, 261, 270, 276, 296, 344, 360, 367, 439, 497, 522]}}, "density_of_states": {"bin_width_cm-1": 40, "percent_of_modes": [0, 5, 12, 14, 10, 10, 11, 10, 9, 7, 4, 2, 1, 4]}, "mean_frequency_cm-1": 248, "mean_frequency_by_element_cm-1": {"Na": 183, "Ce": 161, "Cd": 120, "O": 334}, "debye_temperature_of_the_mean_frequency_K": 476, "widest_gap_cm-1": 0, "zero_point_energy_meV_per_atom": 46.1, "vibrational_free_energy_meV_per_atom": {"50 K": 46, "100 K": 44, "200 K": 31, "298 K": 8, "600 K": -100, "1000 K": -302}, "vibrational_entropy_J_per_K_mol_atoms": {"50 K": 1.9, "100 K": 7.1, "200 K": 17.6, "298 K": 25.8, "600 K": 42.0, "1000 K": 54.4}, "isochoric_heat_capacity_J_per_K_mol_atoms": {"50 K": 4.3, "100 K": 11.2, "200 K": 18.9, "298 K": 21.7, "600 K": 24.1, "1000 K": 24.6}, "isochoric_specific_heat_at_298_K_J_per_g_K": 0.48, "mean_on_site_force_constant_N_per_m": {"Na": 50, "Ce": 301, "Cd": 120, "O": 115}, "rms_displacement_along_one_axis_at_298_K_Å": {"Na": 0.118, "Ce": 0.072, "Cd": 0.088, "O": 0.091}, "rms_displacement_along_one_axis_at_0_K_Å": {"Na": 0.067, "Ce": 0.032, "Cd": 0.039, "O": 0.06}, "rms_displacement_by_axis_at_298_K_Å": {"Na": {"a": 0.118, "b": 0.129, "c": 0.105}, "Ce": {"a": 0.071, "b": 0.061, "c": 0.08}, "Cd": {"a": 0.074, "b": 0.082, "c": 0.101}, "O": {"a": 0.09, "b": 0.091, "c": 0.09}}}, "ground_state": {"method": "r²SCAN", "program": "dft", "energy_above_hull_meV_per_atom": 21, "magnetic_order": "none"}, "notes_on_the_results": {"notes": ["The zone's boundary is listed only where a wave doubles the cell. The softest mode there has 45% of its kinetic energy on Ce, 40% on Cd and 15% on O, and moves the atoms mostly along b.", "The spectrum has no gap wider than 6 cm⁻¹."]}, "run_times": {"this_property": ["r²SCAN single point, 25 runs (8 atoms, 256 k-points): 19 to 44 s each on 4 vCPUs (Intel Xeon), summing to 15 min.", "r²SCAN single point, 78 runs: from 13 s (16 atoms, 128 k-points) to 1.8 min (32 atoms, 64 k-points) on 16 vCPUs (Intel Xeon), summing to 38 min.", "r²SCAN DFPT permittivity and Born charges with their ground state (8 atoms, 128 k-points, 128-point k-mesh for the field's response in a reduced basis, 432-point k-mesh for the sum of the electric susceptibility): 99 s on 16 vCPUs (Intel Xeon).", "phonopy, phonon spectrum and thermal properties from given force constants (8 atoms): 3 s on 4 vCPUs (Intel Xeon).", "phonopy, phonon density of states from given force constants (8 atoms): 2 s on 4 vCPUs (Intel Xeon).", "phonopy, phonon dispersion from given force constants (8 atoms): 1 s on 4 vCPUs (Intel Xeon).", "Together these used 12 vCPU-hours."]}}